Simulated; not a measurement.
{"formula": "Y3Pd12Ga", "space_group": "P4/mmm", "property": "plasma frequency and Fermi velocity", "method": {"name": "r²SCAN", "program": "The DFT code and BoltzTraP2 26.3.1", "known_error": "In our tests on 28 metals, its plasma frequencies missed the measured ones by 13% in the median and were mostly too high, most of all in the magnets Fe and FeSn, at 1.7 and 2.6 times the measured."}, "notes": ["BoltzTraP2 interpolated the bands from 3570 irreducible k-points. The sums over the Fermi surface are at 300 K, without spin–orbit coupling. The plasma frequency is Drude's, unscreened. All electrons are taken to have one mean free path λ, which isn't calculated. Correlations that make electrons heavier are left out."], "structure": {"cell": {"a": 4.076, "c": 15.944}, "sites": [["Y", "1a", 0, 0, 0], ["Y", "2g", 0, 0, 0.2583], ["Pd", "1c", 0.5, 0.5, 0], ["Pd", "1d", 0.5, 0.5, 0.5], ["Pd", "2h", 0.5, 0.5, 0.2581], ["Pd", "4i", 0, 0.5, 0.1289], ["Pd", "4i", 0, 0.5, 0.3882], ["Ga", "1b", 0, 0, 0.5]], "relaxed_in": "r²SCAN", "starting_structure": "a calculated one from the Alexandria database"}, "values": {"plasma_frequency_eV": 3.54, "rms_fermi_velocity_1e5_m_per_s": 3.52, "resistivity_times_mean_free_path_1e-16_ohm_m2": 17.1, "lowest_plasma_frequency_eV": 3.02, "highest_plasma_frequency_eV": 3.78, "resistivity_times_mean_free_path_along_best_axis_1e-16_ohm_m2": 15.5, "resistivity_times_mean_free_path_along_worst_axis_1e-16_ohm_m2": 21.9}, "ground_state": {"method": "r²SCAN", "program": "dft", "energy_above_hull_meV_per_atom": 17, "magnetic_order": "none"}, "notes_on_the_results": {"notes": ["The plasma frequency is 3.78 eV in the ab plane and 3.02 along c, with a root mean square of 3.54. On their own k-mesh, these sums have 0.64 states per eV and atom at the Fermi level.", "The resistivity times λ is 15.5 × 10⁻¹⁶ Ω m² in the ab plane and 21.9 along c, with a harmonic mean of 17.1."]}, "run_times": {"this_property": ["r²SCAN single point with band energies, 18 runs (16 atoms, 196 k-points): from 14 s (bands at 40 k-points) to 44 s (bands at 595 k-points) on 16 vCPUs (AMD EPYC), summing to 9.1 min.", "BoltzTraP2, band interpolation and Boltzmann transport, 5 runs (16 atoms, 10 bands): from 5 s (40 irreducible k-points) to 18 s (1,309 irreducible k-points) on 4 vCPUs (AMD EPYC), summing to 48 s.", "BoltzTraP2, band interpolation and Boltzmann transport (16 atoms, 10 bands, 3,570 irreducible k-points): 61 s on 32 vCPUs (AMD EPYC).", "Together these used 3.0 vCPU-hours."]}}